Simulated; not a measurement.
{"formula": "Bi2O3", "space_group": "P2_1/c", "property": "sound speeds, the Debye temperature, and rough estimates of the thermal conductivity", "method": {"name": "Christoffel's equation for sound, starting from the crystal as relaxed in AM05", "program": "VASP 6.6.1", "run_in": "AM05", "by_quantity": ["Debye temperature, longitudinal speed of sound, transverse speed of sound: AM05, from the elastic constants"], "in_general": "The elastic constants, from strained cells in the ground state's own method, give the speeds and the Debye temperature. Cahill's model gives the conductivity of a glass, and Slack's formula a rough one for the crystal, with no scattering calculated and the anharmonicity guessed from Poisson's ratio. In our test on 51 measured crystals, with r²SCAN's elastic constants, Slack's was typically off by a factor of 2.6, either way. The ground state's own program gives the stresses. Our own scripts fit the elastic constants to them, and apply the published formulas."}, "values": {"longitudinal_sound_speed_of_a_polycrystal_in_km/s": 3.15, "shear_sound_speed_of_a_polycrystal_in_km/s": 1.8, "Debye_mean_of_the_sound_speeds_in_km/s": 1.96, "highest_sound_speed_in_any_direction_in_km/s": 3.92, "lowest_sound_speed_in_any_direction_in_km/s": 1.34, "acoustic_impedance_of_a_polycrystal_in_MRayl": 29.3, "Debye_temperature_from_the_elastic_constants_in_K": 229, "least_lattice_thermal_conductivity_at_300_K_by_Cahill's_model_in_W/(m_K)": 0.55, "lattice_thermal_conductivity_at_300_K_by_Slack's_formula_in_W/(m_K)": 1.7}, "structure": {"cell": {"a": 5.858, "b": 8.211, "c": 7.468, "beta": 112.52}, "sites": [["Bi", "4e", 0.0232, 0.1837, 0.366], ["Bi", "4e", 0.4592, 0.5408, 0.7234], ["O", "4e", 0.2309, 0.5305, 0.9883], ["O", "4e", 0.2647, 0.5508, 0.3749], ["O", "4e", 0.278, 0.2012, 0.2085]], "relaxed_in": "AM05", "starting_structure": "a measured one from the Crystallography Open Database"}, "notes_on_the_results": {"notes": ["Sound, from the elastic constants by VASP's AM05: in a polycrystal 3.15 km/s lengthwise and 1.80 in shear, from a bulk modulus of 52.1 GPa, a shear modulus of 30.1 GPa and a density of 9.33 g/cm³. Its acoustic impedance is 29.3 MRayl.", "The three waves' speeds in km/s are 3.29, 2.11 and 1.88 along a; 2.54, 2.16 and 1.58 along b; 3.49, 1.88 and 1.59 along c. Over all directions they range from 1.34 to 3.92.", "Debye temperature: 229 K, from a mean speed of 1.96 km/s, which is over the single crystal's directions and weights the slowest waves most.", "Cahill's model gives 0.55 W/(m K) at 300 K for the conductivity that its lattice would have as a glass, which is roughly the least that it could have.", "Slack's formula gives 1.7 W/(m K) at 300 K, for 20 atoms in the primitive cell and a Grüneisen parameter of 1.54, which is only guessed from Poisson's ratio, 0.26. No scattering of phonons was calculated."]}, "run_times": {"this_calculation": ["The learned potential PET-OMat, finite-difference Hessian to precondition DFT's relaxation, 9 runs (20 atoms): 9 to 11 s each on 4 vCPUs (Intel Xeon), summing to 93 s.", "VASP, AM05 relaxation in a fixed cell for the elastic constants, 9 runs (20 atoms, 60 k-points): from 3.5 min (3 steps) to 11 min (4 steps) on 32 vCPUs, summing to 54 min.", "Together these used 29 vCPU-hours."]}}